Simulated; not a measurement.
{"formula": "WMnIr2", "space_group": "I4/mmm", "property": "electric field gradients and quadrupole couplings", "method": {"name": "r²SCAN", "program": "dft", "known_error": "These runs use the DFT code's usual PAW data, as the ground state did."}, "notes": ["The gradients are for atoms at rest. Vzz is the tensor's principal value of largest size. A coupling is the size of eQVzz/h, for the isotope's tabulated quadrupole moment Q (Stone, IAEA, INDC(NDS)-0833, 2021).", "Spin–orbit coupling is left out, which can move the gradients at and beside W and Ir. In our tests it moved some heavy elements' by next to nothing, and Bi's in Bi₂Se₃ by over half.", "The gradients are those of the magnetic state, whose order, uneven filling of the orbitals or slight distortion can give a site a gradient or an asymmetry that the structure's symmetry forbids. Where it makes a site's atoms differ, the largest is given. An NQR line leaves out the hyperfine field of that order, which would split it.", "The remaining notes are on the crystal's structure and ground state.", "r²SCAN can give a metal moments that are too large, or that the real one lacks, and can choose the wrong order."], "caution": "Some of these results are doubtful; see the notes after them.", "values": {"sites": {"W": {"Vzz_1e21_V_per_m2": null}, "Mn": {"Vzz_1e21_V_per_m2": 1.56, "asymmetry": 0.0, "isotope": "55Mn", "quadrupole_coupling_size_MHz": 12.4, "highest_NQR_line_MHz": 3.73}, "Ir": {"Vzz_1e21_V_per_m2": 2.74, "asymmetry": 0.0, "Vzz_axis": "along c", "isotope": "191Ir", "quadrupole_coupling_size_MHz": 54.0, "highest_NQR_line_MHz": 27.0}}}, "structure": {"cell": {"a": 3.904, "c": 7.493}, "sites": [["W", "2a", 0, 0, 0], ["Mn", "2b", 0, 0, 0.5], ["Ir", "4d", 0, 0.5, 0.25]], "relaxed_in": "r²SCAN", "starting_structure": "a calculated one from the Alexandria database"}, "ground_state": {"method": "r²SCAN", "program": "dft", "energy_above_hull_meV_per_atom": 56, "magnetic_order": "antiferromagnetic"}, "notes_on_the_results": {"notes": ["In 10²¹ V/m², Vzz comes out as −0.4 (asymmetry 0.00) at W. That isn't given as a value, since it changes much with the k-points.", "At Ir, a coarser mesh of k-points changes the gradient by 7%.", "By Löwdin's projections in the DFT code, Ir's d orbitals hold 7.95 electrons, and dxy + dx²−y² − (dxz + dyz)/2 − dz² is −0.05, with z along the axis of Vzz. These counts move charge from anions to cations, so they compare only between sites with like neighbours, and to about 0.03 electron. A positive imbalance makes Vzz more positive, but uneven p orbitals, which aren't counted, often outweigh it.", "The gradient at Ir is less sure than the known error says.", "At Mn, a coarser mesh of k-points may change the gradient by up to a quarter, or by 0.04 × 10²¹ V/m² where it is small."]}, "run_times": {"this_property": ["r²SCAN single point with electric field gradients (8 atoms, 3,388 k-points, spin-polarised): 92 s on 16 vCPUs (Intel Xeon).", "r²SCAN single point with electric field gradients on a coarser k-mesh as a check (8 atoms, 1,536 k-points, spin-polarised): 3.0 min on 4 vCPUs (Intel Xeon).", "r²SCAN single point (8 atoms, 1,728 k-points, spin-polarised): 21 s on 16 vCPUs (Intel Xeon).", "Together these used 42 vCPU-minutes."]}}